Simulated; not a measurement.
{"material": "amorphous Si₆₅P₁₅Ca₁₀Y₁₀ oxide", "nominal_atomic_percent": {"Ca": 3.42, "O": 65.81, "P": 5.13, "Si": 22.22, "Y": 3.42}, "how_its_cells_were_made": "The learned potential PET-MAD-S 1.6 cooled 6 melts of about 100 atoms (starting temperature 3900 to 4300 K) at 85 to 95 K/ps, with its pressure corrected to DFT's, to 45% of their starting temperature, and then to 300 K in a few ps. VASP, in r²SCAN+rVV10 without spin, then relaxed each glass's atoms and volume at 0 K. Springs kept the hot anions from pairing. So fast a quench leaves more disorder than a real glass has, and the composition may really crystallise or unmix.", "cell": "Number 4 of 6. One cell's values scatter about the glass's.", "atoms_in_the_cell": {"Ca": 4, "O": 67, "P": 5, "Si": 23, "Y": 3}, "structure": {"method": "A learned potential's quench, last relaxed in r²SCAN+rVV10 by our DFT code.", "cubic_cell_side_angstrom": 11.28, "positions_angstrom": {"Ca": [[3.03, 2.44, 3.52], [10.73, 2.44, 8.7], [8.67, 2.68, 0.3], [10.39, 8.83, 3.54]], "O": [[1.19, 9.87, 3.77], [10.38, 4.64, 9.28], [5.7, 7.8, 6.11], [0.14, 5.04, 0.3], [10.41, 6.64, 4.24], [0.93, 7.48, 0.68], [8.53, 2.08, 9.19], [6.45, 1.25, 8.03], [10.25, 8.63, 8.23], [3.16, 11.24, 4.29], [8.2, 9.86, 10.47], [1.93, 3.38, 9.45], [9.44, 4.62, 5.41], [5.68, 9.13, 8.51], [5.75, 5.79, 7.72], [1.12, 1.15, 3.49], [7.1, 0.75, 3.52], [2.3, 0.91, 10.43], [0.08, 5.74, 6.46], [7.05, 5.52, 5.47], [3.52, 7.4, 3.52], [4.32, 10.6, 10.18], [2.38, 5.01, 7.45], [5.37, 2.5, 2.73], [0.1, 2.48, 6.45], [8.41, 0.31, 6.44], [6.02, 10.4, 6.17], [2.05, 5.62, 4.86], [3.8, 4.78, 3.06], [5.33, 6.19, 1.37], [4.48, 5.66, 5.39], [7.83, 9.75, 4.35], [4.57, 3.73, 0.71], [7.99, 10.2, 1.84], [10.2, 6.89, 10.41], [10.29, 9.16, 5.63], [9.83, 8.67, 1.04], [1.54, 1.25, 8.0], [7.37, 7.82, 0.77], [5.02, 8.21, 11.01], [4.18, 1.13, 0.93], [1.33, 9.77, 8.02], [3.73, 9.57, 6.84], [6.44, 3.71, 9.2], [1.11, 0.18, 5.8], [2.06, 7.52, 6.79], [2.77, 5.66, 0.91], [3.27, 8.35, 9.06], [2.77, 10.22, 1.01], [7.52, 3.22, 4.26], [2.62, 2.16, 5.91], [5.55, 9.91, 2.88], [1.62, 3.0, 1.55], [6.36, 6.1, 10.23], [9.22, 6.86, 6.5], [7.71, 3.39, 6.96], [1.76, 6.01, 9.82], [10.42, 11.24, 8.74], [0.16, 9.34, 10.33], [10.33, 2.99, 2.06], [5.35, 2.07, 5.19], [3.98, 1.96, 8.55], [8.03, 9.13, 6.98], [6.68, 1.98, 0.45], [11.08, 2.28, 11.09], [4.1, 4.94, 9.5], [8.93, 4.9, 0.07]], "P": [[10.13, 5.32, 10.58], [10.12, 6.0, 5.55], [0.21, 2.83, 1.15], [1.6, 11.25, 4.27], [1.31, 1.63, 6.47]], "Si": [[8.27, 9.17, 0.61], [10.91, 8.14, 11.23], [9.53, 8.47, 6.79], [7.0, 10.47, 3.09], [7.71, 10.33, 5.86], [6.07, 7.06, 0.21], [2.52, 8.78, 7.68], [7.25, 2.62, 8.33], [3.48, 5.97, 4.16], [1.68, 5.99, 6.39], [2.55, 1.88, 9.17], [1.46, 6.04, 0.13], [5.77, 6.18, 6.18], [6.36, 2.11, 3.97], [4.16, 5.07, 1.48], [5.3, 2.3, 1.09], [11.18, 9.84, 8.8], [3.36, 0.04, 0.04], [5.67, 5.11, 9.17], [7.88, 4.13, 5.54], [2.56, 4.82, 9.04], [4.57, 9.07, 9.74], [5.33, 9.12, 6.92]], "Y": [[8.21, 11.13, 8.68], [4.6, 0.97, 6.77], [3.48, 9.44, 2.87]]}}, "density": {"method": "The volume that VASP's r²SCAN+rVV10 gave after the learned potential's quench.", "known_error": "It was 4% from the measured density (root mean square) in 45 oxide glasses and dense films.", "g_per_cm3": 2.66}, "thermal_conductivity": {"method": "Calculated by the harmonic theory of Allen and Feldman, in r²SCAN+rVV10 without spin, by our plane-wave PAW DFT code. That relaxed the cell's atoms again at its volume, to 0.003 eV/Å, and found its force constants by perturbation theory, at 500 eV and Γ. They were interpolated to 4×4×4 wavevectors, with the long-ranged forces of the Born charges. A mode's diffusivity sums its couplings to the others by the heat flux, and we gave that sum's delta function a Gaussian's standard deviation of 1.4 meV, which is four spacings of the lower half of the modes. The modes have Bose–Einstein statistics, and the structure is frozen at every temperature. Anharmonicity, the long free paths of sound waves, any electrons' heat and a film's interfaces are left out.", "known_error": "It usually reads low, and it failed its check on films. For about 55 bulk oxide glasses at room temperature, it gave a median 0.8 of the measured value, and 0.65 to 1.1 for eight in ten. About a quarter of those were measured as diffusivities, which we multiplied by our own heat capacities. For 19 oxide and nitride films the median was 0.8 too, but that range was 0.5 to 1.6, and it predicted the changes between one laboratory's films no better than assuming none. In–Zn and In–Ga–Zn oxides read 0.45 to 0.75, and no oxide of Hf or Zr could be checked. Other temperatures are nearly unchecked, and the cold values can be much lower still, as Si₃N₄'s was at 100 K.", "at_300_k_w_per_m_k": 0.741, "along_x_y_and_z_at_300_k_w_per_m_k": [0.756, 0.736, 0.731], "by_temperature_w_per_m_k": {"100 K": 0.406, "150 K": 0.537, "200 K": 0.627, "250 K": 0.692, "300 K": 0.741, "400 K": 0.809, "500 K": 0.853, "600 K": 0.882}}, "dielectric_response": {"method": "Perturbation theory in r²SCAN+rVV10 by our DFT code, on a shifted 2×2×2 mesh, with the ions' part from the harmonic modes at Γ. One soft mode can dominate that part in a cell.", "known_error": "These weren't themselves checked against measurements. In 356 oxide cells both constants were a median 2% above those of a method in VASP, whose static constant erred by about 25% against measured oxides. That one was 1.6 to 1.8 times too high for five of nine films with much La or Zr, and only 0.4 to 0.6 of the four highest measured constants, those of Nb₂O₅, SrTa₂O₆, LaLuO₃ and a bismuth borate.", "electronic_dielectric_constant": 2.41, "static_dielectric_constant": 5.99, "mean_born_charges_e": {"Ca": 2.41, "O": -1.65, "P": 3.17, "Si": 3.24, "Y": 3.47}}, "run_times": ["r²SCAN+rVV10 relaxation, perturbation theory with a field and Allen–Feldman sums in our DFT code (102 atoms): 498 s on 16 vCPUs (AMD EPYC)."]}